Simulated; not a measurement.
{"formula": "Ru2Ge3", "space_group": "P-4c2", "property": "electronic permittivity and Born charges", "method": {"name": "HSE06 perturbation theory, with the ions held, on the structure from r²SCAN", "program": "dft", "known_error": "In our tests of HSE06 on 19 crystals without moments, the electronic permittivity was typically 2% from the measured one, and at worst 35% too low."}, "notes": ["The structure's stability wasn't tested in HSE06.", "The remaining notes are on the crystal's structure and ground state.", "A real form can lie above another if it is made at high pressure or temperature. DFT can also misrank two forms, as r²SCAN puts rutile above anatase, and hcp Co above bcc.", "In an intermetallic compound, boride, carbide or silicide of a transition metal, the gap in r²SCAN can be too wide as well as too narrow."], "caution": "Some of these results are doubtful; see the notes after them.", "structure": {"cell": {"a": 5.736, "c": 9.278}, "sites": [["Ru", "2a", 0, 0, 0.25], ["Ru", "2d", 0.5, 0.5, 0], ["Ru", "4i", 0, 0.5, 0.1233], ["Ge", "4e", 0.3265, 0.3265, 0.25], ["Ge", "8j", 0.1517, 0.2823, 0.9143]], "relaxed_in": "r²SCAN", "starting_structure": "a calculated one from the Materials Project"}, "values": {"electronic_permittivity": null, "refractive_index": null, "principal_refractive_indices": null, "birefringence": null, "reflectance_below_the_gap": null, "electronic_polarisability_Å3_per_formula_unit": null, "electronic_permittivity_tensor": null, "born_charges_e": null}, "ground_state": {"method": "r²SCAN", "program": "dft", "energy_above_hull_meV_per_atom": 6, "magnetic_order": "none"}, "notes_on_the_results": {"notes": ["The numbers that follow are only as calculated, and are too unsure to count as results. The response to a field didn't converge with the k-points of our usual mesh, and no finer one was run.", "Electronic permittivity ε∞, with the ions held: 19.05 in the plane of a and b and 23.20 along c, with a mean of 20.43. Well below the gap and above the vibrations, the mean gives a refractive index of 4.520, and the birefringence is 0.453, with the higher index for a field along c.", "Born charges in e, as means over directions: Ru1 −5.90 (principal values −6.78, −5.82 and −5.11), Ru2 −6.83 (principal values −7.89, −6.29 and −6.29), Ru3 −6.41 (principal values −6.99, −6.57 and −5.67), Ge1 +4.13 (principal values +3.36, +4.23 and +4.80), Ge2 +4.32 (principal values +3.65, +4.28 and +5.03).", "Where the gap without exact exchange is narrow or closed, as it is here, HSE06's electronic permittivity can be far off.", "The remaining notes are on the crystal's structure and ground state.", "The crystal lies 6 meV per atom above another structure of this formula, one from the Materials Project in space group Pbcn."]}, "run_times": {"this_property": ["HSE06 single point (20 atoms, 36 k-points): 43 s on 16 vCPUs (AMD EPYC).", "HSE06 DFPT permittivity and Born charges with their ground state (20 atoms, 36 k-points): 23 min on 32 vCPUs (AMD EPYC).", "Together these used 13 vCPU-hours."]}}